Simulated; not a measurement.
{"material": "amorphous Ti₀.₈Y₀.₂O₁.₉ on Si", "family": "amorphous insulators on silicon, germanium and other cubic channels", "design": {"channel": "Si", "host": "Ti", "guest": "Y", "share": 0.2, "nitrogen": 0}, "what": "one periodic stack of amorphous Ti₀.₈Y₀.₂O₁.₉ and Si(001), with two interfaces", "formula": "Ti32Y8O92Si88", "method": "A stack is periodic, with two abrupt interfaces on Si(001), and has no native oxide, interlayer, hydrogen or fixed charge. The insulator has just enough extra anions to take the electrons of the faces' cut bonds. The insulator was melted and quenched between the faces by the learned potential PET-MAD, with every mass set to 25 u, under restraints that keep the channel whole, its back bonds free of anions, the anions apart and the film unpolarised. Then r²SCAN relaxed it for up to about eight steps at one k-point, with the channel's inner planes held, and lined up the two sides by the potentials at their atoms. The insulator's edges are medians over 6 cells of the glass alone, which PET-MAD quenched and r²SCAN relaxed. They are from PBE0 with 1/ε∞ of exact exchange, in one snapshot of PET-MAD's zero-point and 300 K vibrations. The channel's edges are HSE06's at r²SCAN's lattice, with the valence edge raised as spin–orbit coupling raises r²SCAN's. The code is our DFT code, but for the channel's lattice and spin–orbit shift and the glass's ε∞, which are VASP's.", "check_against_measurements": {"summary": "This method failed its check, against internal photoemission from one group on 12 channels and photoemission from seven groups on silicon. Between channels, a change in the insulator's conduction edge over the channel's valence edge was 0.68 eV off (root mean square), where 0.5 was allowed and predicting no change gives 0.70. A change of insulator was 0.69 eV off for electrons, against 0.64, and 0.87 for holes, against 0.92. Without silica, both were about twice as far off as predicting no change. Against internal photoemission, the conduction edges of insulators other than silica lay 0.5 eV too low on silicon, on average, and 0.5 eV too high on germanium. Barriers for holes were 0.7 eV too high on average, and Al₂O₃'s and HfO₂'s on silicon 0.9 to 2.3 eV too high. Nine of the alloy channels weren't compared, SiGe among them. The channel's gap, which the barrier for electrons subtracts, is unchecked, as are the density, the permittivity and the bonds.", "properties": {}}, "caveats": ["The potential feels no long-range field, and it sets where the ions near the interface end up, and so the interface's dipole. Melting eight pairs again in r²SCAN moved their mean barriers by up to 0.7 eV, and the standard errors leave that out.", "A stack has a gap if r²SCAN gives it over 0.3 eV at its one k-point. The others are averaged in, and the mean is unsound if they are the majority.", "By our own rule, a cell is partly crystallised if its cations' strongest Bragg peak is over half a perfect crystal's. Glassy ones have 0.15 to 0.4 of it, and some lie between.", "The hybrid's gaps of these glasses can miss those of real films by about 2 eV either way. Silica's is 9.9 eV against a measured 8.9 (Afanas'ev and Stesmans, 2000)."], "against_photoemission": "This very pair wasn't compared. In the check's TiO₂ on Si, the barrier for holes is 1.13 eV above one group's measured value. This design may miss by another amount.", "this_stack": {"electron_barrier_ev": 0.653, "hole_barrier_ev": 3.154, "r2scan_gap_at_one_k_point_ev": 0.792}, "mean_of_all_stacks": {"electron_barrier_ev": null, "hole_barrier_ev": null, "percent_with_a_gap": 40.0}, "partly_crystallised": false, "strongest_bragg_peak_of_the_cations": 0.244, "mean_atom_of_the_channel_faces": {"bonds_to_insulator_anions": 2.0, "bonds_to_insulator_cations": 0.0, "bonds_along_the_face": 0.0, "share_with_under_four_bonds": 0.0}, "largest_force_left_ev_angstrom": 0.037, "quench_ps": 13.8, "structure_from_learned_potential": {"lattice_angstrom": [[10.88, 0.0, 0.0], [0.0, 10.88, 0.0], [0.0, 0.0, 31.451]], "sites_fractional": [["Si", 0.0184, 0.0147, 0.4315], ["Si", 0.2238, 0.2211, 0.4328], ["Si", 0.0115, 0.5163, 0.4334], ["Si", 0.2203, 0.719, 0.4367], ["Si", 0.5163, 0.0133, 0.4279], ["Si", 0.7186, 0.2225, 0.4359], ["Si", 0.5068, 0.5095, 0.4378], ["Si", 0.7128, 0.7253, 0.4375], ["Si", 0.1208, 0.3719, 0.3909], ["Si", 0.3686, 0.1214, 0.3884], ["Si", 0.1252, 0.869, 0.3909], ["Si", 0.3696, 0.6191, 0.3927], ["Si", 0.6194, 0.3726, 0.3928], ["Si", 0.8702, 0.1241, 0.3916], ["Si", 0.6251, 0.8685, 0.3885], ["Si", 0.8674, 0.627, 0.3929], ["Si", 0.995, 0.2493, 0.3471], ["Si", 0.2479, 0.9937, 0.3459], ["Si", 0.9947, 0.7483, 0.3476], ["Si", 0.2478, 0.4964, 0.3472], ["Si", 0.4969, 0.2502, 0.347], ["Si", 0.7509, 0.9971, 0.3465], ["Si", 0.4936, 0.7462, 0.3471], ["Si", 0.7478, 0.497, 0.3483], ["Si", 0.125, 0.125, 0.3027], ["Si", 0.375, 0.375, 0.3027], ["Si", 0.125, 0.625, 0.3027], ["Si", 0.375, 0.875, 0.3027], ["Si", 0.625, 0.125, 0.3027], ["Si", 0.875, 0.375, 0.3027], ["Si", 0.625, 0.625, 0.3027], ["Si", 0.875, 0.875, 0.3027], ["Si", 0.0, 0.0, 0.2594], ["Si", 0.25, 0.25, 0.2594], ["Si", 0.0, 0.5, 0.2594], ["Si", 0.25, 0.75, 0.2594], ["Si", 0.5, 0.0, 0.2594], ["Si", 0.75, 0.25, 0.2594], ["Si", 0.5, 0.5, 0.2594], ["Si", 0.75, 0.75, 0.2594], ["Si", 0.125, 0.375, 0.2162], ["Si", 0.375, 0.125, 0.2162], ["Si", 0.125, 0.875, 0.2162], ["Si", 0.375, 0.625, 0.2162], ["Si", 0.625, 0.375, 0.2162], ["Si", 0.875, 0.125, 0.2162], ["Si", 0.625, 0.875, 0.2162], ["Si", 0.875, 0.625, 0.2162], ["Si", 0.0, 0.25, 0.173], ["Si", 0.25, 0.0, 0.173], ["Si", 0.0, 0.75, 0.173], ["Si", 0.25, 0.5, 0.173], ["Si", 0.5, 0.25, 0.173], ["Si", 0.75, 0.0, 0.173], ["Si", 0.5, 0.75, 0.173], ["Si", 0.75, 0.5, 0.173], ["Si", 0.125, 0.125, 0.1297], ["Si", 0.375, 0.375, 0.1297], ["Si", 0.125, 0.625, 0.1297], ["Si", 0.375, 0.875, 0.1297], ["Si", 0.625, 0.125, 0.1297], ["Si", 0.875, 0.375, 0.1297], ["Si", 0.625, 0.625, 0.1297], ["Si", 0.875, 0.875, 0.1297], ["Si", 0.9973, 0.0018, 0.0881], ["Si", 0.2493, 0.2507, 0.0853], ["Si", 0.0002, 0.4988, 0.0847], ["Si", 0.2484, 0.7519, 0.0867], ["Si", 0.4978, 0.0019, 0.0847], ["Si", 0.7506, 0.2498, 0.0855], ["Si", 0.5039, 0.4981, 0.0887], ["Si", 0.7491, 0.7496, 0.0861], ["Si", 0.1255, 0.3753, 0.0401], ["Si", 0.3713, 0.1253, 0.0403], ["Si", 0.1179, 0.8763, 0.0453], ["Si", 0.3789, 0.623, 0.0476], ["Si", 0.6255, 0.3773, 0.0435], ["Si", 0.8777, 0.1248, 0.0431], ["Si", 0.626, 0.8771, 0.0422], ["Si", 0.8711, 0.6218, 0.0419], ["Si", 0.0177, 0.2282, 0.9979], ["Si", 0.2184, 0.0164, 0.0011], ["Si", 0.9761, 0.7702, 0.0019], ["Si", 0.279, 0.4861, 0.0025], ["Si", 0.4797, 0.277, 0.001], ["Si", 0.7745, 0.9802, 0.0], ["Si", 0.5165, 0.7276, 0.0039], ["Si", 0.7309, 0.5137, 0.9971], ["O", 0.8942, 0.4159, 0.686], ["O", 0.8989, 0.3216, 0.5582], ["O", 0.7598, 0.2283, 0.6546], ["Y", 0.235, 0.7159, 0.6564], ["O", 0.1447, 0.4075, 0.7244], ["Y", 0.8643, 0.8645, 0.8371], ["O", 0.7481, 0.0307, 0.5225], ["O", 0.1117, 0.8418, 0.7987], ["O", 0.4413, 0.0927, 0.6211], ["O", 0.2363, 0.0021, 0.7318], ["Ti", 0.4434, 0.6322, 0.5853], ["O", 0.7417, 0.7833, 0.4841], ["O", 0.4918, 0.0091, 0.9393], ["O", 0.3822, 0.4978, 0.7219], ["O", 0.8806, 0.8648, 0.7645], ["O", 0.6094, 0.618, 0.4472], ["O", 0.9608, 0.942, 0.472], ["Y", 0.0303, 0.4726, 0.8328], ["O", 0.4232, 0.2582, 0.5524], ["Ti", 0.3013, 0.0224, 0.5981], ["Y", 0.1386, 0.7108, 0.549], ["O", 0.7914, 0.4764, 0.6113], ["Ti", 0.71, 0.94, 0.7534], ["Ti", 0.143, 0.3305, 0.671], ["O", 0.7023, 0.5348, 0.787], ["O", 0.4623, 0.7649, 0.9574], ["O", 0.8018, 0.0484, 0.7175], ["O", 0.5004, 0.675, 0.7915], ["Ti", 0.6962, 0.7229, 0.5396], ["Ti", 0.9443, 0.823, 0.6139], ["O", 0.6669, 0.2236, 0.5739], ["O", 0.2957, 0.2803, 0.6701], ["O", 0.1739, 0.3341, 0.5433], ["O", 0.9734, 0.9429, 0.6496], ["O", 0.5437, 0.1406, 0.6979], ["Y", 0.5146, 0.6654, 0.7211], ["O", 0.8728, 0.8718, 0.9879], ["O", 0.0273, 0.1352, 0.7856], ["O", 0.7571, 0.7288, 0.877], ["O", 0.2897, 0.274, 0.4741], ["O", 0.3752, 0.5061, 0.5587], ["Ti", 0.854, 0.3437, 0.9117], ["O", 0.0871, 0.5308, 0.8944], ["O", 0.6789, 0.5684, 0.6952], ["O", 0.1492, 0.5938, 0.7832], ["O", 0.2134, 0.7677, 0.8875], ["O", 0.7629, 0.265, 0.4831], ["Ti", 0.4005, 0.8462, 0.5104], ["Ti", 0.8004, 0.4682, 0.7326], ["O", 0.6034, 0.3133, 0.8214], ["O", 0.1199, 0.1181, 0.4469], ["Y", 0.5983, 0.6731, 0.913], ["O", 0.9418, 0.4554, 0.4735], ["O", 0.0124, 0.5635, 0.5482], ["Ti", 0.5506, 0.4678, 0.8131], ["O", 0.6008, 0.5415, 0.8625], ["O", 0.1017, 0.7885, 0.7191], ["O", 0.4605, 0.9367, 0.4681], ["Ti", 0.8637, 0.3437, 0.6354], ["O", 0.1202, 0.1226, 0.985], ["O", 0.6246, 0.6247, 0.9853], ["Y", 0.0033, 0.0025, 0.7137], ["Ti", 0.3729, 0.4435, 0.6652], ["O", 0.6999, 0.3345, 0.7343], ["Ti", 0.2538, 0.4722, 0.7684], ["O", 0.171, 0.1204, 0.5919], ["O", 0.7323, 0.0369, 0.9546], ["O", 0.0303, 0.7157, 0.958], ["O", 0.3779, 0.3812, 0.9877], ["O", 0.0434, 0.9786, 0.8621], ["O", 0.4996, 0.3721, 0.6318], ["Ti", 0.6156, 0.1199, 0.9241], ["O", 0.2157, 0.4906, 0.6515], ["O", 0.3359, 0.9534, 0.5462], ["O", 0.4259, 0.6134, 0.648], ["Ti", 0.2374, 0.8546, 0.7544], ["Y", 0.4148, 0.9948, 0.6916], ["Ti", 0.5004, 0.8169, 0.819], ["Ti", 0.7857, 0.1876, 0.5348], ["O", 0.6127, 0.1176, 0.4442], ["O", 0.7546, 0.5728, 0.53], ["O", 0.2843, 0.9198, 0.6428], ["O", 0.3097, 0.7297, 0.5855], ["O", 0.9072, 0.6138, 0.7359], ["O", 0.8062, 0.8255, 0.5655], ["O", 0.25, 0.5683, 0.9609], ["Ti", 0.0677, 0.2353, 0.5684], ["O", 0.483, 0.7994, 0.8761], ["O", 0.0334, 0.3018, 0.6236], ["O", 0.3434, 0.8766, 0.8044], ["O", 0.0535, 0.2034, 0.7042], ["O", 0.9478, 0.2832, 0.9568], ["O", 0.5141, 0.7412, 0.5339], ["Ti", 0.0494, 0.2894, 0.7568], ["O", 0.5493, 0.2392, 0.9576], ["O", 0.1139, 0.6186, 0.4516], ["O", 0.8279, 0.075, 0.8373], ["O", 0.4447, 0.4561, 0.4802], ["Ti", 0.3404, 0.3669, 0.5209], ["O", 0.5788, 0.0822, 0.8665], ["Ti", 0.6691, 0.1603, 0.8286], ["O", 0.7705, 0.4644, 0.9505], ["Ti", 0.7265, 0.6062, 0.6393], ["O", 0.8323, 0.7259, 0.6445], ["O", 0.8447, 0.4697, 0.867], ["O", 0.589, 0.8707, 0.7221], ["Ti", 0.1967, 0.8925, 0.8499], ["O", 0.0748, 0.7186, 0.6171], ["O", 0.3866, 0.4579, 0.8056], ["Ti", 0.8935, 0.4758, 0.5294], ["Ti", 0.694, 0.1852, 0.7074], ["O", 0.979, 0.2769, 0.8688], ["O", 0.3031, 0.9912, 0.8778], ["O", 0.9225, 0.385, 0.7737], ["Ti", 0.9985, 0.7175, 0.7618], ["O", 0.2638, 0.9304, 0.9624], ["O", 0.1633, 0.3485, 0.7988], ["O", 0.9202, 0.6648, 0.8192], ["O", 0.2653, 0.7625, 0.4855], ["Ti", 0.8986, 0.9498, 0.526], ["Ti", 0.1479, 0.6477, 0.9242], ["Ti", 0.7714, 0.5922, 0.8396], ["O", 0.0249, 0.8712, 0.557], ["O", 0.6475, 0.0912, 0.7757], ["Ti", 0.5184, 0.2371, 0.5994], ["O", 0.6198, 0.6631, 0.5975], ["Ti", 0.9853, 0.1294, 0.8413], ["Ti", 0.3819, 0.9062, 0.9208], ["O", 0.9525, 0.1087, 0.5433], ["O", 0.7374, 0.2396, 0.8978], ["O", 0.3511, 0.7874, 0.7154], ["O", 0.6668, 0.8679, 0.8083]]}, "structure_after_r2scan": {"lattice_angstrom": [[10.88, 0.0, 0.0], [0.0, 10.88, 0.0], [0.0, 0.0, 31.451]], "sites_fractional": [["Si", 0.0247, 0.0175, 0.4307], ["Si", 0.2284, 0.2244, 0.4317], ["Si", 0.0144, 0.5201, 0.4333], ["Si", 0.2258, 0.7207, 0.4339], ["Si", 0.5216, 0.0206, 0.4263], ["Si", 0.7251, 0.2262, 0.4335], ["Si", 0.5108, 0.5153, 0.4342], ["Si", 0.7138, 0.7306, 0.435], ["Si", 0.1216, 0.3741, 0.3913], ["Si", 0.3712, 0.1248, 0.3877], ["Si", 0.1285, 0.8713, 0.3902], ["Si", 0.3718, 0.621, 0.3904], ["Si", 0.6237, 0.3753, 0.3918], ["Si", 0.8744, 0.1242, 0.3911], ["Si", 0.6256, 0.8725, 0.3873], ["Si", 0.8696, 0.6293, 0.3929], ["Si", 0.9974, 0.2505, 0.3467], ["Si", 0.2504, 0.9961, 0.3454], ["Si", 0.9967, 0.7496, 0.3472], ["Si", 0.2476, 0.4966, 0.3465], ["Si", 0.4998, 0.2523, 0.3463], ["Si", 0.7529, 0.9993, 0.3458], ["Si", 0.4954, 0.7484, 0.346], ["Si", 0.7503, 0.4998, 0.3476], ["Si", 0.125, 0.125, 0.3027], ["Si", 0.375, 0.375, 0.3027], ["Si", 0.125, 0.625, 0.3027], ["Si", 0.375, 0.875, 0.3027], ["Si", 0.625, 0.125, 0.3027], ["Si", 0.875, 0.375, 0.3027], ["Si", 0.625, 0.625, 0.3027], ["Si", 0.875, 0.875, 0.3027], ["Si", 0.0, 0.0, 0.2594], ["Si", 0.25, 0.25, 0.2594], ["Si", 0.0, 0.5, 0.2594], ["Si", 0.25, 0.75, 0.2594], ["Si", 0.5, 0.0, 0.2594], ["Si", 0.75, 0.25, 0.2594], ["Si", 0.5, 0.5, 0.2594], ["Si", 0.75, 0.75, 0.2594], ["Si", 0.125, 0.375, 0.2162], ["Si", 0.375, 0.125, 0.2162], ["Si", 0.125, 0.875, 0.2162], ["Si", 0.375, 0.625, 0.2162], ["Si", 0.625, 0.375, 0.2162], ["Si", 0.875, 0.125, 0.2162], ["Si", 0.625, 0.875, 0.2162], ["Si", 0.875, 0.625, 0.2162], ["Si", 0.0, 0.25, 0.173], ["Si", 0.25, 0.0, 0.173], ["Si", 0.0, 0.75, 0.173], ["Si", 0.25, 0.5, 0.173], ["Si", 0.5, 0.25, 0.173], ["Si", 0.75, 0.0, 0.173], ["Si", 0.5, 0.75, 0.173], ["Si", 0.75, 0.5, 0.173], ["Si", 0.125, 0.125, 0.1297], ["Si", 0.375, 0.375, 0.1297], ["Si", 0.125, 0.625, 0.1297], ["Si", 0.375, 0.875, 0.1297], ["Si", 0.625, 0.125, 0.1297], ["Si", 0.875, 0.375, 0.1297], ["Si", 0.625, 0.625, 0.1297], ["Si", 0.875, 0.875, 0.1297], ["Si", 0.9992, 0.0006, 0.0876], ["Si", 0.2497, 0.2506, 0.0853], ["Si", 0.0005, 0.4989, 0.0846], ["Si", 0.249, 0.7518, 0.0864], ["Si", 0.4985, 0.0012, 0.0845], ["Si", 0.7513, 0.2496, 0.0854], ["Si", 0.5051, 0.4977, 0.0881], ["Si", 0.7493, 0.7495, 0.0854], ["Si", 0.1257, 0.3752, 0.04], ["Si", 0.3731, 0.1261, 0.0402], ["Si", 0.1211, 0.8768, 0.0438], ["Si", 0.3802, 0.6238, 0.047], ["Si", 0.6275, 0.3766, 0.0422], ["Si", 0.8797, 0.1257, 0.0427], ["Si", 0.6259, 0.8777, 0.0407], ["Si", 0.874, 0.6227, 0.0409], ["Si", 0.0204, 0.228, 0.9974], ["Si", 0.2216, 0.0197, 0.0002], ["Si", 0.9774, 0.7728, 0.0007], ["Si", 0.2804, 0.4851, 0.003], ["Si", 0.4797, 0.2775, 0.0003], ["Si", 0.7775, 0.982, 0.9998], ["Si", 0.5178, 0.726, 0.0023], ["Si", 0.7335, 0.5145, 0.9965], ["O", 0.9156, 0.4328, 0.6814], ["O", 0.9143, 0.3376, 0.5586], ["O", 0.7928, 0.239, 0.6468], ["Y", 0.2489, 0.7208, 0.6559], ["O", 0.1664, 0.4128, 0.7233], ["Y", 0.8752, 0.8695, 0.8362], ["O", 0.7635, 0.0453, 0.5231], ["O", 0.1356, 0.8473, 0.7969], ["O", 0.4553, 0.094, 0.6154], ["O", 0.259, 0.0114, 0.7298], ["Ti", 0.4604, 0.6373, 0.5844], ["O", 0.74, 0.7942, 0.4813], ["O", 0.5057, 0.0027, 0.937], ["O", 0.4034, 0.503, 0.721], ["O", 0.9018, 0.8742, 0.7634], ["O", 0.6104, 0.6246, 0.4455], ["O", 0.9719, 0.9444, 0.4724], ["Y", 0.045, 0.4785, 0.8312], ["O", 0.4318, 0.263, 0.5497], ["Ti", 0.3107, 0.028, 0.5951], ["Y", 0.1528, 0.7384, 0.5491], ["O", 0.8224, 0.5032, 0.6059], ["Ti", 0.7221, 0.9512, 0.7518], ["Ti", 0.1637, 0.3378, 0.6696], ["O", 0.7212, 0.5381, 0.7843], ["O", 0.4648, 0.7603, 0.9548], ["O", 0.8209, 0.061, 0.7174], ["O", 0.5186, 0.6751, 0.7886], ["Ti", 0.708, 0.7389, 0.5369], ["Ti", 0.958, 0.842, 0.614], ["O", 0.6773, 0.2397, 0.5705], ["O", 0.3152, 0.2847, 0.6686], ["O", 0.1851, 0.3556, 0.5402], ["O", 0.9878, 0.9617, 0.6496], ["O", 0.5748, 0.1421, 0.6892], ["Y", 0.5326, 0.6735, 0.7183], ["O", 0.8728, 0.8726, 0.9858], ["O", 0.0442, 0.1421, 0.7844], ["O", 0.7688, 0.7323, 0.8747], ["O", 0.2979, 0.2749, 0.4731], ["O", 0.4033, 0.5093, 0.5575], ["Ti", 0.8601, 0.3488, 0.9111], ["O", 0.0995, 0.5454, 0.8912], ["O", 0.6985, 0.5763, 0.6926], ["O", 0.166, 0.5993, 0.7819], ["O", 0.231, 0.7768, 0.8889], ["O", 0.7729, 0.272, 0.4804], ["Ti", 0.4084, 0.8498, 0.5075], ["Ti", 0.8196, 0.4774, 0.7284], ["O", 0.6203, 0.3192, 0.8178], ["O", 0.125, 0.1213, 0.4464], ["Y", 0.6116, 0.6731, 0.9118], ["O", 0.9497, 0.4648, 0.4756], ["O", 0.0217, 0.5955, 0.5456], ["Ti", 0.5669, 0.4746, 0.8101], ["O", 0.6167, 0.546, 0.8596], ["O", 0.1204, 0.7994, 0.7179], ["O", 0.4684, 0.9497, 0.4687], ["Ti", 0.8892, 0.3635, 0.6295], ["O", 0.1222, 0.1233, 0.9828], ["O", 0.6276, 0.625, 0.984], ["Y", 0.0231, 0.0113, 0.7144], ["Ti", 0.3937, 0.4506, 0.6641], ["O", 0.7257, 0.3376, 0.7286], ["Ti", 0.2711, 0.4782, 0.768], ["O", 0.1895, 0.1375, 0.5881], ["O", 0.7391, 0.0455, 0.9547], ["O", 0.0322, 0.7213, 0.9559], ["O", 0.3779, 0.381, 0.9863], ["O", 0.0552, 0.9822, 0.8604], ["O", 0.5163, 0.3761, 0.6301], ["Ti", 0.6208, 0.1229, 0.9235], ["O", 0.2353, 0.4976, 0.6508], ["O", 0.324, 0.9391, 0.5452], ["O", 0.4466, 0.6179, 0.6478], ["Ti", 0.2597, 0.8638, 0.7526], ["Y", 0.433, 0.0042, 0.6876], ["Ti", 0.5185, 0.8169, 0.8171], ["Ti", 0.8004, 0.2036, 0.5325], ["O", 0.6183, 0.1237, 0.4433], ["O", 0.7634, 0.5878, 0.5271], ["O", 0.2943, 0.9296, 0.6407], ["O", 0.3196, 0.7243, 0.5873], ["O", 0.9256, 0.6237, 0.734], ["O", 0.8225, 0.838, 0.5628], ["O", 0.2483, 0.5686, 0.9616], ["Ti", 0.0843, 0.2513, 0.5649], ["O", 0.4988, 0.7985, 0.8738], ["O", 0.0564, 0.3173, 0.6211], ["O", 0.3675, 0.8808, 0.8013], ["O", 0.0717, 0.2116, 0.7025], ["O", 0.9525, 0.2843, 0.9554], ["O", 0.5227, 0.7524, 0.5339], ["Ti", 0.0685, 0.2963, 0.7553], ["O", 0.5467, 0.2386, 0.956], ["O", 0.1196, 0.6218, 0.449], ["O", 0.8398, 0.0809, 0.8341], ["O", 0.4479, 0.463, 0.477], ["Ti", 0.3523, 0.3745, 0.5175], ["O", 0.5893, 0.0873, 0.8649], ["Ti", 0.6793, 0.1646, 0.8271], ["O", 0.774, 0.4686, 0.9489], ["Ti", 0.746, 0.6216, 0.637], ["O", 0.8412, 0.7489, 0.6443], ["O", 0.8589, 0.4747, 0.8651], ["O", 0.6054, 0.8798, 0.7193], ["Ti", 0.2093, 0.8981, 0.8498], ["O", 0.0861, 0.736, 0.6174], ["O", 0.4025, 0.4625, 0.8052], ["Ti", 0.9055, 0.4975, 0.5312], ["Ti", 0.7236, 0.1942, 0.6984], ["O", 0.9904, 0.2819, 0.8665], ["O", 0.3205, 0.9935, 0.8747], ["O", 0.9425, 0.3939, 0.7699], ["Ti", 0.0147, 0.729, 0.7605], ["O", 0.2733, 0.9395, 0.9605], ["O", 0.1795, 0.3555, 0.798], ["O", 0.9352, 0.6721, 0.8172], ["O", 0.2771, 0.763, 0.4825], ["Ti", 0.9144, 0.9667, 0.5261], ["Ti", 0.1566, 0.656, 0.9246], ["Ti", 0.7866, 0.5969, 0.8374], ["O", 0.0399, 0.8973, 0.5599], ["O", 0.6511, 0.0905, 0.7755], ["Ti", 0.5292, 0.2439, 0.5956], ["O", 0.6362, 0.6757, 0.5965], ["Ti", 0.9971, 0.1354, 0.8398], ["Ti", 0.3898, 0.9031, 0.92], ["O", 0.9699, 0.1284, 0.5388], ["O", 0.7452, 0.2441, 0.8968], ["O", 0.3692, 0.7957, 0.7121], ["O", 0.6848, 0.8683, 0.8052]]}, "definitions": "The barrier for holes is the channel's valence edge less the insulator's, and that for electrons is the insulator's conduction edge less the channel's. By our own rule, the glass's valence edge passes over one filled level for every 20 anions, which in oxides usually puts it 0.2 to 0.7 eV under the highest, and with nitrogen can put it further. Its conduction edge passes over up to as many empty levels that are spread over fewer than ten atoms.", "notes_on_the_results": {"why_null": "Most of this design's stacks have no gap, so charge can cross their interfaces and pin the line-up. The mean barriers are left null, as are those of each stack with no gap."}, "run_times": ["r²SCAN and HSE06 on the channel's crystal in our DFT code (8 atoms): 26 s on 16 vCPUs (Intel Xeon).", "melt, quench and vibrations of the glass with PET-MAD, 6 runs (116 atoms): 1,840 to 1,941 s each on 4 vCPUs (AMD EPYC).", "r²SCAN relaxation of the glass in our DFT code, 6 runs (116 atoms): 172 to 366 s each on 16 vCPUs (AMD EPYC).", "levels of the glass in our DFT code, once with HSE06 and twice with dielectric-dependent PBE0, 6 runs (116 atoms): 298 to 775 s each on 16 vCPUs (AMD EPYC, Intel Xeon).", "melt and quench of the insulator on the channel with PET-MAD, 10 runs (220 atoms): 1,236 to 2,366 s each on 16 vCPUs (AMD EPYC).", "r²SCAN relaxation of the stack in our DFT code, 10 runs (220 atoms): 119 to 293 s each on 16 vCPUs (AMD EPYC, Intel Xeon)."]}